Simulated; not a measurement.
{"formula": "Sc4Ge2O", "space_group": "I4/mmm", "property": "orbital make-up of the electronic states", "method": {"name": "r²SCAN, with Löwdin's projections of the states", "program": "our DFT code", "known_error": "In our tests on 61 crystals, our DFT code and VASP agreed within 0.05 eV on a centre and 1 point on a share nine times in ten, but another choice of orbitals often changes a share by 10 to 60% of itself, and typically moves a centre by 0.1 eV, or by 0.3 for an early metal's d and 0.7 for a metal's p."}, "notes": ["Our DFT code projects the states on free atoms' orbitals, made orthogonal by Löwdin's method, and our own script averages over energy, so counts and shares are approximate.", "A shell's centre is the mean energy of the middle 80% of its filled states, over all its element's atoms, and its marks are the means around their 10% and 90% points. Its count includes its share of the bonds, so a formally empty shell has one too.", "What a shell has below the lowest energy that is counted, as in the 2s bands of N, O and F, is left out, so its count can be short.", "Energies are from the Fermi level, and states are counted down to −12 eV, or −17 for Ge 4s. A shell may have gaps between its marks, so its centre is a mean and needn't be a level. Weight in a distant band can pull a mark far out, and the centre too.", "Densities of states are of both spins, and are converged to about 5%, except beside narrow peaks and in dips. Those at the Fermi level are averaged over about 0.1 eV, so beside a steep edge they take in its tail.", "The rest of the states lies in shells that aren't named, such as most elements' outer s, or in no orbital, as between the atoms. Most metals' empty p shells aren't projected on, so their neighbours' counts and shares take in part of that weight.", "The d shell of Sc is wide enough to take in part of the neighbours' states, so its weight in the filled states and at the Fermi level can be too high.", "The remaining notes are on the crystal's structure and ground state.", "r²SCAN can give a metal moments that are too large, or that the real one lacks, and can choose the wrong order."], "values": {"filled_shells": {"Sc 3d": {"electrons_per_atom": 1.8, "centre_eV": -2.5, "lower_mark_eV": -7.6, "upper_mark_eV": -0.3}, "Ge 4s": {"electrons_per_atom": 1.4, "centre_eV": -8.85, "lower_mark_eV": -9.5, "upper_mark_eV": -7.1}, "Ge 4p": {"electrons_per_atom": 3.5, "centre_eV": -2.56, "lower_mark_eV": -3.9, "upper_mark_eV": -1.5}, "O 2p": {"electrons_per_atom": 4.9, "centre_eV": -6.98, "lower_mark_eV": -7.8, "upper_mark_eV": -6.1}}, "states_at_the_fermi_level_per_eV_per_atom": 0.4, "mean_states_per_eV_per_atom_in_ranges_from_the_fermi_level": {"−1.5 to 0 eV": 0.29, "−0.3 to 0 eV": 0.4, "0 to 0.3 eV": 0.58, "0 to 1.5 eV": 0.82}, "shares_at_the_fermi_level_percent": {"Sc 3d": 86, "Ge 4p": 8, "O 2p": 1, "the rest": 4}, "states_at_the_fermi_level_per_eV_per_atom_of_its_element": {"Sc 3d": 0.61, "Ge 4s": 0.004, "Ge 4p": 0.11, "O 2p": 0.03}}, "structure": {"cell": {"a": 4.156, "c": 14.691}, "sites": [["Sc", "4c", 0, 0.5, 0], ["Sc", "4e", 0, 0, 0.1728], ["Ge", "4e", 0, 0, 0.3618], ["O", "2a", 0, 0, 0]], "relaxed_in": "r²SCAN", "starting_structure": "a calculated one from the Alexandria database"}, "ground_state": {"method": "r²SCAN", "program": "our DFT code", "energy_above_hull_meV_per_atom": 99, "magnetic_order": "ferromagnetic"}, "notes_on_the_results": {"notes": ["Within 1.5 eV of the Fermi level the density of states, per eV and atom and averaged over about 0.1 eV, is highest (1.05) at the upper end of that range. Within 1.5 eV of the Fermi level it is lowest (0.064) at −0.80 eV."]}, "run_times": {"this_property": ["Our DFT code, r²SCAN single point with density of states (7 atoms, 9×9×9 k-mesh, 17×17×17 k-mesh for the density of states, spin-polarised): 48 s on 16 vCPUs (AMD EPYC)."]}}